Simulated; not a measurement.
{"formula": "SbPoCl", "space_group": "P6_3mc", "property": "lattice thermal conductivity", "of": {"temperature_K": 300}, "method": {"name": "the phonons' Boltzmann equation with three-phonon, four-phonon and isotope scattering, and wave-like tunnelling between branches, on forces from r²SCAN+rVV10", "program": "The DFT code, phono3py 4.13 and FourPhonon 1.3, with our own scripts for the force constants", "known_error": "In our test of r²SCAN+rVV10 near 300 K on 14 crystals of layers or chains, and none of molecules, it was typically a factor of 1.4 from the measured value, and mostly too high."}, "notes": ["The crystal is taken as perfectly ordered, and any mixing of its elements on one kind of site, as in a solid solution, would usually lower the conductivity, and greatly if their masses differ widely.", "The conductivity is a mean over directions, for the perfect lattice as it is at 0 K, whether or not that survives to this temperature.", "The force constants were fitted to the forces in 124 randomly displaced supercells, with Born charges found by perturbation theory with r²SCAN.", "Across weak bonds the value is the least sure: in three layered crystals, other random supercells moved it by 11 to 24%, and the ratio of the best direction to the worst by up to 37%.", "The strongest bonds set the cubic forces' share, which says little of a loosely held atom.", "The carriers' medians are weighted by the heat that each mode carries, and that of the free path needn't be the product of the other two. These medians follow whichever modes still carry the heat, so more scattering can raise them.", "The carriers' speed along a direction is only its part that way, and the figures that name no direction are of the mean.", "Branches are counted from the lowest at each wavevector.", "The phonons' mesh has 2,023 wavevectors, and a listed mode's share of the heat is that of all its equivalent wavevectors together. The modes nearest Γ also stand for the longer waves that the mesh misses, so their shares, and those of the lowest frequencies, depend on the mesh.", "Tunnelling between branches is in the conductivity, and is left out of the shares of the heat and of the medians.", "Po is taken as one isotope, and the defects that radioactive decay leaves in a real crystal, which lower its conductivity, are left out.", "Wavevectors q are in the reciprocal axes of the conventional cell.", "The vibrations are calculated without spin–orbit coupling, which can shift them with such heavy atoms.", "The remaining notes are on the crystal's structure and ground state.", "Nearly all the compounds of Po from which the hull is built are copies of like elements' compounds, so a missing competing phase is likelier than usual.", "The ground state's two gaps alone don't show whether spin–orbit coupling has inverted the bands.", "Without spin–orbit coupling, the gap in r²SCAN+rVV10 of a compound of Pb, Bi or Po can be far wider than the real one, as it is in PbTe and Bi₂Te₃.", "With spin–orbit coupling a gap in r²SCAN+rVV10 is usually too narrow, unless the bands are inverted, so it needn't be nearer the real one than the gap without."], "caution": "Some of these results are doubtful; see the notes after them.", "structure": {"cell": {"a": 4.219, "c": 12.374}, "sites": [["Sb", "2b", "1/3", "2/3", 0], ["Po", "2b", "1/3", "2/3", 0.3562], ["Cl", "2a", 0, 0, 0.1404]], "relaxed_in": "r²SCAN+rVV10", "starting_structure": "a calculated one, made by putting other elements into a structure from the Materials Project or the Crystallography Open Database, with its cell estimated from like compounds, by learned potentials and a fit to DFT's volumes"}, "values": {"conductivity_W_per_m_K": 1.6, "conductivity_by_axis_W_per_m_K": {"a": 2.1, "b": 2.1, "c": 0.67}, "isotopically_pure_conductivity_W_per_m_K": 1.6, "conductivity_in_100_nm_grains_W_per_m_K": 1.3, "conductivity_by_axis_within_one_100_nm_grain_W_per_m_K": {"a": 1.6, "b": 1.6, "c": 0.52}, "frequency_below_which_heat_is_carried_in_100_nm_grains_cm-1": {"50%": 40, "90%": 130}, "percent_of_heat_by_the_lowest_three_branches_in_100_nm_grains": 49, "lattice_thermal_diffusivity_mm2_per_s": 1.3, "isochoric_heat_capacity_MJ_per_m3_K": 1.28, "heat_carriers": {"median_free_path_nm": 13, "median_speed_km_per_s": 1.4, "median_lifetime_ps": 9.2, "percent_of_heat_capacity_that_carries_half_the_heat": 2.9}, "heat_carriers_along_the_best_direction": {"median_speed_km_per_s": 1.1, "median_lifetime_ps": 9.1, "percent_of_heat_capacity_that_carries_half_the_heat": 2.0}, "heat_carriers_along_the_worst_direction": {"median_speed_km_per_s": 0.89, "median_lifetime_ps": 11, "percent_of_heat_capacity_that_carries_half_the_heat": 0.63}, "frequency_below_which_heat_is_carried_cm-1": {"50%": 35, "90%": 99}, "percent_of_heat_by_frequency_cm-1": {"0 to 20": 29, "20 to 40": 30, "40 to 60": 26, "60 to 80": 3, "80 to 100": 3, "100 to 120": 2, "120 to 140": 2, "140 to 160": 4, "over 160": 2}, "percent_of_heat_by_branch": {"1": 14, "2": 22, "3": 22, "4": 12, "5": 11, "6": 6, "7 to 18": 14}, "modes_that_carry_the_most_heat": [{"branch": 2, "at": "q = (1/17, 0, 0)", "equivalent_wavevectors": 6, "frequency_cm-1": 9, "speed_km_per_s": 1.7, "lifetime_ps": 230, "percent_of_heat": 5.4}, {"branch": 3, "at": "q = (1/17, 0, 0)", "equivalent_wavevectors": 6, "frequency_cm-1": 17, "speed_km_per_s": 3.0, "lifetime_ps": 66, "percent_of_heat": 5.1}, {"branch": 2, "at": "q = (1/17, 0, 1/7)", "equivalent_wavevectors": 12, "frequency_cm-1": 11, "speed_km_per_s": 1.6, "lifetime_ps": 84, "percent_of_heat": 2.9}, {"branch": 3, "at": "q = (1/17, 0, 1/7)", "equivalent_wavevectors": 12, "frequency_cm-1": 19, "speed_km_per_s": 2.8, "lifetime_ps": 26, "percent_of_heat": 2.8}, {"branch": 1, "at": "q = (1/17, 0, 1/7)", "equivalent_wavevectors": 12, "frequency_cm-1": 9, "speed_km_per_s": 1.4, "lifetime_ps": 62, "percent_of_heat": 1.6}, {"branch": 4, "at": "q = (1/17, 1/17, 1/7)", "equivalent_wavevectors": 12, "frequency_cm-1": 29, "speed_km_per_s": 2.5, "lifetime_ps": 16, "percent_of_heat": 1.2}, {"branch": 2, "at": "q = (1/17, 1/17, 1/7)", "equivalent_wavevectors": 12, "frequency_cm-1": 17, "speed_km_per_s": 1.7, "lifetime_ps": 38, "percent_of_heat": 1.1}, {"branch": 5, "at": "q = (2/17, 1/17, 1/7)", "equivalent_wavevectors": 24, "frequency_cm-1": 41, "speed_km_per_s": 2.2, "lifetime_ps": 12, "percent_of_heat": 1.1}], "heat_capacity_weighted_anharmonic_linewidth_percent_of_frequency": 4.1, "cubic_forces_at_classical_thermal_displacements_percent_of_harmonic": 19, "four_phonon_percent_of_heat_carrying_phonons_scattering": 12, "tunnelling_percent_of_conductivity": 6}, "ground_state": {"method": "r²SCAN+rVV10", "program": "dft", "energy_above_hull_meV_per_atom": 0, "magnetic_order": "none"}, "notes_on_the_results": {"notes": ["The conductivity would be 14% higher without four-phonon scattering, and 1% lower in the relaxation-time approximation.", "Our own correction for the longest sound waves, which phono3py's mesh samples poorly, gives 8% of the conductivity.", "The grains' walls are taken to scatter every phonon. The conductivity in grains includes 0.10 W/(m K) of tunnelling, which was calculated again with the walls' scattering added to the modes' widths. The values by axis within one grain include tunnelling.", "Tunnelling isn't calculated again for the mean values without four-phonon scattering and with one isotope of each element, but is held at 0.10 W/(m K).", "By the fitted force constants, the lowest optical mode at Γ is 20 cm⁻¹, moving the atoms mostly perpendicular to c, with 56% of its kinetic energy on Po and 42% on Sb; and the lowest mode of the waves that double the cell, at A, is 16 cm⁻¹, moving the atoms mostly perpendicular to c, with 56% of its kinetic energy on Po and 39% on Sb. Under 40 cm⁻¹ the fit can be off by tens of cm⁻¹, and can hide a weak instability. A mode can be low because its atoms are heavy, so these shares needn't show which atom is held most loosely.", "At 300 K its phonons are strongly damped. Heat then also shifts their frequencies, which is left out, and can change the value by a third or more.", "A separate calculation of its harmonic spectrum, by frozen waves, found no imaginary mode at its own wavevectors."]}, "run_times": {"this_property": ["Drawing of randomly displaced supercells: 1 s on 4 vCPUs (AMD EPYC).", "r²SCAN+rVV10 single point, 94 runs: from 24 s (24 atoms, 12 k-points) to 1.8 min (30 atoms, 24 k-points) on 16 vCPUs (Intel Xeon), summing to 68 min.", "r²SCAN+rVV10 single point, 34 runs: from 35 s (18 atoms, 16 k-points) to 2.2 min (24 atoms, 2×2×2 k-mesh) on 4 vCPUs, summing to 53 min.", "r²SCAN DFPT permittivity and Born charges with their ground state (6 atoms, 243 k-points, 1,536-point k-mesh for the field's response in a reduced basis, 3,872-point k-mesh for the sum of the electric susceptibility): 3.0 min on 16 vCPUs (Intel Xeon).", "phono3py and FourPhonon, phonon Boltzmann transport with three-phonon scattering and randomly sampled four-phonon processes, after a fit of force constants to given forces (6 atoms, 2,023 three-phonon q-points): 4.1 min on 16 vCPUs (AMD EPYC).", "Together these used 24 vCPU-hours."]}}